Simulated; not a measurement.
{"formula": "Pd7AgSb2", "space_group": "I4/mmm", "property": "relaxed structure and formation energy", "method": {"name": "r²SCAN", "program": "dft", "known_error": "On compounds other than oxides and halides in our tests, it missed measured formation enthalpies by 0.06 eV per atom and volumes by 1.6% on average. Its competing phases and elements may have used any of our builds. Put on one zero, their energies agreed within 0.13 meV per atom in nine of ten, but about one magnetic run in fifty ended in another state."}, "notes": ["A learned potential took the relaxation's first steps, and DFT finished it. No distortion of lower symmetry was looked for, except any that an order of spins or orbitals brings, so the crystal may be unstable against one.", "The values with spin–orbit coupling rest on a further run, with no atom moved. All the others leave it out.", "The hull is built from a list of measured and predicted phases of these elements, in the same method. Most of those were relaxed by a learned potential and then loosely by DFT, which in a few left the potential's cell as it was.", "In our tests the cohesive energies of 22 transition metals missed by 0.4 eV per atom on average, and a compound carries its elements' errors in proportion.", "The states at the Fermi level are averaged over about 0.1 eV.", "A label such as Pd1 counts that element's sites, in the structure's order.", "The formation energy is relative to fcc Pd (ferromagnetic in r²SCAN, unlike the real metal; the moments lower that metal by about 10 meV per Pd atom), fcc Ag and rhombohedral Sb.", "Our list of phases has no other structure of this formula, so none was compared."], "values": {"formation_energy_eV_per_atom": -0.281, "energy_above_hull_meV_per_atom": 76, "cohesive_energy_eV_per_atom": 3.95, "band_gap_eV": 0.0, "states_at_fermi_level_per_eV_per_atom": 0.34, "unenhanced_sommerfeld_coefficient_mJ_per_K2_per_mol_of_atoms": 0.79, "density_g_per_cm3": 10.28, "volume_Å3_per_atom": 17.7, "magnetic_order": "none", "formation_energy_with_spin_orbit_eV_per_atom": -0.275, "band_gap_with_spin_orbit_eV": 0.0, "states_at_fermi_level_with_spin_orbit_per_eV_per_atom": 0.34, "dimensions_of_bonding": 3, "is_polar": false, "nearest_neighbours_Å": {"Pd–Sb": 2.63, "Pd–Ag": 2.83, "Pd–Pd": 2.83}, "neighbours": {"Pd1": "8 Pd at 2.83 Å and 4 Ag at 2.84 Å [cuboctahedron]", "Pd2": "4 Sb at 2.70 Å and 4 Pd at 2.84 Å", "Pd3": "2 Sb at 2.63 Å, 6 Pd (2 at 2.83 and 4 at 2.84 Å) and 2 Ag at 2.83 Å", "Ag": "12 Pd (8 at 2.83 and 4 at 2.84 Å) [cuboctahedron]", "Sb": "8 Pd (4 at 2.63 and 4 at 2.70 Å) [cube]"}, "lowest_mixture_of_other_formulas": [{"formula": "Pd20Sb7", "space_group": "R-3", "share_of_atoms": 0.6, "formation_energy_eV_per_atom": -0.439, "structure_is_from": "the Materials Project"}, {"formula": "Pd5Sb", "space_group": "C2/m", "share_of_atoms": 0.267, "formation_energy_eV_per_atom": -0.315, "structure_is_by_analogy": true}, {"formula": "PdAg3", "space_group": "P4/mmm", "share_of_atoms": 0.133, "formation_energy_eV_per_atom": -0.075, "structure_is_by_analogy": true}], "energy_above_that_mixture_meV_per_atom": 76}, "structure": {"cell": {"a": 4.02, "c": 21.909}, "sites": [["Pd", "2a", 0, 0, 0], ["Pd", "4d", 0, 0.5, 0.25], ["Pd", "8g", 0, 0.5, 0.0907], ["Ag", "2b", 0, 0, 0.5], ["Sb", "4e", 0, 0, 0.1678]], "relaxed_in": "r²SCAN", "before_relaxation": {"source": "a calculated one from the Alexandria database", "space_group": "I4/mmm", "cell": {"a": 4.065, "c": 22.03}, "sites": [["Pd", "2a", 0, 0, 0], ["Pd", "4d", 0, 0.5, 0.25], ["Pd", "8g", 0, 0.5, 0.0911], ["Ag", "2b", 0, 0, 0.5], ["Sb", "4e", 0, 0, 0.1678]]}}, "notes_on_the_results": {"notes": ["No lower state came from starting with parallel spins."]}, "run_times": {"relaxation_and_ground_state": ["The learned potential PET-MAD, first guess at the structure, which DFT may not use (10 atoms): 15 s on 4 vCPUs (Intel Xeon).", "r²SCAN single point, 5 runs (10 atoms): from 17 s (64 k-points, spin-polarised) to 46 s (576 k-points) on 4 vCPUs (Intel Xeon), summing to 2.6 min.", "r²SCAN relaxation (10 atoms, 243 k-points, 6 steps): 14 s on 16 vCPUs (Intel Xeon).", "r²SCAN single point with band energies (10 atoms, 256 k-points, bands at 119 k-points): 14 s on 16 vCPUs (Intel Xeon).", "r²SCAN single point with density of states (10 atoms, 147 k-points, 1,176-point k-mesh for the density of states): 28 s on 4 vCPUs (Intel Xeon).", "r²SCAN+SOC single point with density of states (10 atoms, 147 k-points, 1,176-point k-mesh for the density of states): 33 s on 16 vCPUs (Intel Xeon).", "Together these used 30 vCPU-minutes."]}}